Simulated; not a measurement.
{"formula": "Ba4Ru2WO12", "space_group": "R3m", "property": "magnetic ordering temperature, exchange couplings and magnons", "method": {"name": "r²SCAN linear response, with a classical Monte Carlo", "program": "The DFT code and UppASD 6.0.2", "known_error": "On insulators it came within a fifth of the measured ordering temperature for 10 of 16 in our first test, but within a quarter for only 3 of 11 in a second, where it gave 0.5 to 5 times the measured one."}, "notes": ["The spins are turned slightly, with all the electrons free to relax, and the energy is mapped on E = −Σ J e·e over pairs of unit vectors, so a positive J favours parallel spins.", "The response is on a k-mesh of 108 points, with 202 empty bands and a smearing of 0.05 eV.", "Moments on 4d and 5d elements, here Ru, often shrink when they're turned far, which this model leaves out. Of the insulators on which we first tested this response against measurement, only one had such spins.", "The Curie–Weiss temperature is much rougher than an ordering temperature, and can have the wrong sign where couplings compete.", "A coupling's neighbours are the number of such pairs that an atom of its first site has, on average.", "With the same couplings, quantum spins S would have mean-field and Curie–Weiss temperatures (S + 1)/S times as large as these classical ones.", "An element's sites are numbered as they come in the structure.", "The values leave out spin–orbit coupling.", "The remaining notes are on the crystal's structure and ground state.", "The magnetic orders were compared without spin–orbit coupling, which is strong on Ru, and can change which is lowest.", "r²SCAN can choose the wrong magnetic order, or give one to a crystal that really has none."], "caution": "The crystal's structure or ground state is in some doubt; see the notes after the results.", "structure": {"cell": {"a": 5.71, "c": 27.923}, "sites": [["Ba", "3a", 0, 0, 0], ["Ba", "3a", 0, 0, 0.1542], ["Ba", "3a", 0, 0, 0.4196], ["Ba", "3a", 0, 0, 0.581], ["Ru", "3a", 0, 0, 0.29], ["Ru", "3a", 0, 0, 0.7086], ["W", "3a", 0, 0, 0.8687], ["O", "9b", 0.1593, 0.8407, 0.7424], ["O", "9b", 0.1617, 0.8383, 0.3289], ["O", "9b", 0.1664, 0.8336, 0.9153], ["O", "9b", 0.1744, 0.8256, 0.5034]], "relaxed_in": "r²SCAN", "starting_structure": "a calculated one from the Open Quantum Materials Database"}, "values": {"curie_temperature_K": 86, "mean_field_temperature_K": 255, "curie_weiss_temperature_K": -391, "model_keeps_the_order": true, "magnon_bandwidth_meV": 43, "mean_spins_with_what_they_induce_μB": {"Ru1": 2.71, "Ru2": 2.71}, "chief_couplings": [{"pair": "Ru1–Ru2", "distance_Å": 4.07, "neighbours": 3, "spins": "opposed", "J_meV": -27.4}, {"pair": "Ru1–Ru2", "distance_Å": 7.67, "neighbours": 3, "spins": "opposed", "J_meV": -0.23}, {"pair": "Ru1–Ru1", "distance_Å": 5.71, "neighbours": 6, "spins": "parallel", "J_meV": -2.7}, {"pair": "Ru2–Ru2", "distance_Å": 5.71, "neighbours": 6, "spins": "parallel", "J_meV": -3.2}]}, "ground_state": {"method": "r²SCAN", "program": "dft", "energy_above_hull_meV_per_atom": 0, "magnetic_order": "ferrimagnetic"}, "notes_on_the_results": {"notes": ["In this calculation it is an insulator. The moments on O1 (0.24 μB) and O2 (0.13 μB) count as induced, and not as spins.", "All of one atom's couplings add up to: Ru1 +67.2, Ru2 +64.5 meV. In such a sum each counts as positive where it favours this order. The model fades them out between 7 and 14 Å, and each sum is of the faded ones, though the chief couplings are given whole. In the model, parallel spins lie 83 meV per spin above this order, with the structure held.", "In the model this order is stable against every small turn, so no spiral, canting or other order lies lower.", "The magnons are from linear spin-wave theory without anisotropy, and long waves travel at 14 km/s in the fastest direction and 8.3 in the slowest.", "The remaining notes are on the crystal's structure and ground state.", "Without a U, the gap in r²SCAN of a compound with moments on an open d shell can be several times too narrow."]}, "run_times": {"this_property": ["r²SCAN single point (19 atoms, 64 k-points, spin-polarised, light settings): 22 s on 4 vCPUs (AMD EPYC).", "r²SCAN single point with exchange couplings (19 atoms, 108 k-points, spin-polarised): 2.9 min on 16 vCPUs (AMD EPYC).", "UppASD, classical Heisenberg Monte Carlo temperature scan with the model's ground state and spin waves (2 spins and 88 couplings per cell, supercells of some thousands of spins): 17 s on 16 vCPUs (Intel Xeon).", "Together these used 52 vCPU-minutes."]}}